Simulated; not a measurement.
{"material": "ScIr3Si7", "space_group": "R-3c (167)", "method": "Plane-wave PAW DFT in our DFT code, on a perfect, fully ordered crystal, which may really be disordered, or stable only at another pressure or temperature. The main method, r²SCAN, relaxed it at 0 K within its space group, and searched its primitive cell for a lower electronic or magnetic state. Its Fermi surface is in r²SCAN, PBEsol, LAK (the meta-GGA of Lebeda, Aschebrock and Kümmel), HSE06 and r²SCAN with spin–orbit coupling, all from that structure and any moments, with no further search. Spin–orbit coupling is left out unless it's named. The interpolated bands were cut into sheets at a row of energies, for a thermal mean at 295 K, and Chambers's formula was summed over the electrons' semiclassical orbits on them, without magnetic breakdown. Except in any section on phonons, the scattering isn't calculated. Every state is assumed to have either the same mean free path λ or the same relaxation time, whose size then cancels from the weak-field Hall coefficient. The Hall tensors for assumed scattering in r²SCAN, PBEsol, LAK, HSE06 and r²SCAN with spin–orbit coupling, at 295 K, and any bands' parts of them, come instead from further runs, in which our own code summed the weak-field limit of Chambers's formula over the sheets' triangles, with no orbits. Those sheets were cut at the usual accuracy.", "definitions": "The Hall tensor R is that of E = (R B) × J, and is negative for electrons. Its mean is a third of its trace. The Hall density is 1/|eR|, from that mean, and counts the carriers only for a single round pocket. ρλ is the resistivity times an equal path, and its mean is that of the mean conductivity. The Hall mobility is the size of the mean R over the mean resistivity, so in an anisotropic metal it mixes directions. It's left out where the anisotropy is extreme, or puts it above the mobility for every choice of axes. The ballistic conductance is per area of the named plane. x lies along a, y in the plane of a and b, and z at right angles to both.", "tests": "Our tests, as shares of a Hall tensor's largest component (or of 0.5e-10 m³/C, if that is more), for assumed scattering: in the main method, finer meshes and sheets moved about 4,000 metals' tensors at 0 K by a median 0.3%, about one in 100 by over 10%, and the worst by 56%. Our own sum over the triangles stands in for the orbits where the usual sheets failed, where ρλ differs over tenfold between directions, or where the tensors at 0 and 295 K lie very far apart. In PBEsol, VASP with BoltzTraP2 repeated 131 cells of up to 8 atoms within a median 2.5% for equal paths and 5% for equal times, though a tenth were over about 20% off, and the worst 73%. The finer settings moved the mean transverse magnetoresistance at 100 T nm by a median 0.3% of itself and up to 20%, where it's over 0.001%. HSE06's k-mesh is twice as coarse as the others', and neither it nor the phonons' meshes were tested.", "lab_check": "Our Hall coefficients missed their lab check, which was fixed beforehand for equal paths. In 15 nonmagnetic compounds at room temperature, two of them silicides and none an aluminide, the main method's differed from the measured ones by a median 59%, with one sign wrong, and 5 of 14 elements' signs were wrong too. For equal times the compounds' differed by 57%, with no sign wrong. With the phonons' own scattering they differed by 39%, with no sign wrong, in the 14 that gave a value. Most of the measurements are of films or were read off figures, and three doubtful ones were left out. Other studies of three of our worst misses, which we looked for only afterwards, differ from those used by up to tenfold and lie nearer to ours, so these figures may overstate our errors up to twofold.", "series": ["Crystals in R-3c with 6 Ir, 2+12 Si and 2 X in the primitive cell: Hall coefficients"], "doubts": ["Some of these results are doubtful; see the notes after them."], "with_the_phonons'_scattering": "Its phonons weren't calculated, so its stability is unchecked too.", "Hall_coefficient_at_295_K_for_assumed_scattering_1e-10_m3_C": {"r²SCAN": {"equal_mean_free_paths": {"field along a": -45.5, "field along c": -247.0, "mean": -113.0}, "equal_relaxation_times": {"field along a": 179.0, "field along c": 39.5, "mean": 133.0}}, "PBEsol": {"equal_mean_free_paths": {"field along a": -45.0, "field along c": -150.0, "mean": -79.9}, "equal_relaxation_times": {"field along a": 35.7, "field along c": -3.6, "mean": 22.6}}, "LAK": {"equal_mean_free_paths": {"field along a": -42.8, "field along c": -282.0, "mean": -123.0}, "equal_relaxation_times": {"field along a": 230.0, "field along c": 56.2, "mean": 172.0}}, "HSE06": {"equal_mean_free_paths": {"field along a": 822.0, "field along c": -1110.0, "mean": 177.0}, "equal_relaxation_times": {"field along a": 2450.0, "field along c": 878.0, "mean": 1930.0}}, "r²SCAN with spin–orbit coupling": {"equal_mean_free_paths": {"field along a": -45.4, "field along c": -223.0, "mean": -105.0}, "equal_relaxation_times": {"field along a": 154.0, "field along c": 21.8, "mean": 110.0}}}, "its_mean_for_equal_paths": {"sign": "The methods disagree on its sign.", "range_across_methods_1e-10_m3_C": 300.0, "as_percent_of_their_mean_size": 250.0, "equal_times_give_the_opposite_sign_in": ["r²SCAN", "PBEsol", "LAK", "r²SCAN with spin–orbit coupling"]}, "from_that_mean": {"HSE06": {"sign": "as of holes", "Hall_density_1e22_per_cm3": 0.0353, "Hall_density_per_atom": 0.00522, "Hall_mobility_for_each_nm_of_path_cm2_V_s": 1.19}}, "by_band_in_r²SCAN_for_equal_paths": {"about": "The bands near the Fermi level, upwards in energy, but for those with next to no part. Two that a screw axis sticks together on a face of the zone count as one.", "bands": [{"percent_of_the_conductivity": 41.9, "part_of_the_mean_Hall_coefficient_1e-10_m3_C": 144.0}, {"percent_of_the_conductivity": 58.1, "part_of_the_mean_Hall_coefficient_1e-10_m3_C": -257.0}]}, "magnetoresistance": {"about": "The rise of the resistivity in a field, in % and to no finer than 0.001, for equal paths. It depends only on the field times the path. A mean is over fields and currents along x, y and z. These values have no lab check.", "transverse_mean": {"r²SCAN": {"100 T nm": 2.4, "1000 T nm": 170.0}, "PBEsol": {"100 T nm": 2.2, "1000 T nm": 140.0}, "LAK": {"100 T nm": 2.5, "1000 T nm": 180.0}, "HSE06": {"100 T nm": 5.6, "1000 T nm": 360.0}, "r²SCAN with spin–orbit coupling": {"100 T nm": 2.2, "1000 T nm": 160.0}}, "longitudinal_mean": {"r²SCAN": {"100 T nm": 0.46, "1000 T nm": 11.0}, "PBEsol": {"100 T nm": 0.49, "1000 T nm": 12.0}, "LAK": {"100 T nm": 0.47, "1000 T nm": 11.0}, "HSE06": {"100 T nm": 0.64, "1000 T nm": 10.0}, "r²SCAN with spin–orbit coupling": {"100 T nm": 0.4, "1000 T nm": 9.9}}, "in_r²SCAN_at_100_T_nm": {"field along x": {"current along x": 0.37, "current along y": 2.2, "current along z": 2.0}, "field along y": {"current along x": 2.2, "current along y": 0.37, "current along z": 2.0}, "field along z": {"current along x": 3.0, "current along y": 3.0, "current along z": 0.64}}}, "Fermi_surface": {"r²SCAN": {"rho_lambda_1e-16_ohm_m2": {"along a": 259.0, "along c": 372.0, "mean": 288.0}, "mean_speed_1e5_m_s": 3.06, "ballistic_conductance_1e15_S_m2": {"(0001)": 0.0214, "(10-10)": 0.0274, "(11-20)": 0.0273, "(10-11)": 0.0278}}, "PBEsol": {"rho_lambda_1e-16_ohm_m2": {"along a": 188.0, "along c": 284.0, "mean": 212.0}, "mean_speed_1e5_m_s": 2.83, "ballistic_conductance_1e15_S_m2": {"(0001)": 0.0276, "(10-10)": 0.0374, "(11-20)": 0.0371, "(10-11)": 0.0381}}, "LAK": {"rho_lambda_1e-16_ohm_m2": {"along a": 287.0, "along c": 398.0, "mean": 316.0}, "mean_speed_1e5_m_s": 3.11, "ballistic_conductance_1e15_S_m2": {"(0001)": 0.0198, "(10-10)": 0.0248, "(11-20)": 0.0247, "(10-11)": 0.0251}}, "HSE06": {"rho_lambda_1e-16_ohm_m2": {"along a": 1370.0, "along c": 1760.0, "mean": 1480.0}, "mean_speed_1e5_m_s": 2.8, "ballistic_conductance_1e15_S_m2": {"(0001)": 0.00449, "(10-10)": 0.00528, "(11-20)": 0.00527, "(10-11)": 0.00528}}, "r²SCAN with spin–orbit coupling": {"rho_lambda_1e-16_ohm_m2": {"along a": 240.0, "along c": 341.0, "mean": 267.0}, "mean_speed_1e5_m_s": 3.07, "ballistic_conductance_1e15_S_m2": {"(0001)": 0.0232, "(10-10)": 0.0295, "(11-20)": 0.0294, "(10-11)": 0.0299}}}, "at_0_K": {"Hall_coefficient_1e-10_m3_C": {"r²SCAN": {"equal_mean_free_paths": {"field along a": -91.5, "field along c": -318.0, "mean": -167.0}, "equal_relaxation_times": {"field along a": 205.0, "field along c": 13.6, "mean": 141.0}}, "PBEsol": {"equal_mean_free_paths": {"field along a": -66.5, "field along c": -197.0, "mean": -110.0}, "equal_relaxation_times": {"field along a": 46.5, "field along c": -30.2, "mean": 20.9}}, "LAK": {"equal_mean_free_paths": {"field along a": -102.0, "field along c": -370.0, "mean": -191.0}, "equal_relaxation_times": {"field along a": 264.0, "field along c": 31.0, "mean": 186.0}}, "HSE06": {"equal_mean_free_paths": {"field along a": -1610.0, "field along c": -7200.0, "mean": -3470.0}, "equal_relaxation_times": {"field along a": 7630.0, "field along c": 2480.0, "mean": 5910.0}}, "r²SCAN with spin–orbit coupling": {"equal_mean_free_paths": {"field along a": -81.4, "field along c": -277.0, "mean": -147.0}, "equal_relaxation_times": {"field along a": 170.0, "field along c": -1.27, "mean": 113.0}}}, "largest_change_of_a_component_with_finer_meshes_and_sheets_in_r²SCAN": {"equal_mean_free_paths": {"1e-10_m3_C": 0.28, "percent_of_the_largest_component": 0.1}, "equal_relaxation_times": {"1e-10_m3_C": 0.14, "percent_of_the_largest_component": 0.1}}}, "copper_calculated_likewise": {"Hall_coefficient_at_295_K_1e-10_m3_C": {"with_the_phonons'_scattering": {"r²SCAN": -0.399, "PBEsol": -0.389, "RPBE": -0.477}, "equal_mean_free_paths": {"r²SCAN": -0.357, "PBEsol": -0.358, "LAK": -0.35, "HSE06": -0.375}, "equal_relaxation_times": {"r²SCAN": -0.452, "PBEsol": -0.453, "LAK": -0.444, "HSE06": -0.472}}, "transverse_magnetoresistance_at_100_T_nm_percent": {"r²SCAN": 0.027, "PBEsol": 0.027, "LAK": 0.027, "HSE06": 0.028}}, "structure_in_r²SCAN": {"conventional_cell": {"lengths_A": [7.523, 7.523, 19.9045], "angles_deg": [90.0, 90.0, 120.0]}, "primitive_vectors_A": [[3.7615, 2.1717, 6.6348], [-3.7615, 2.1717, 6.6348], [0.0, -4.3434, 6.6348]], "fractional_sites": [["Sc", 0.0, 0.0, 0.0], ["Sc", 0.5, 0.5, 0.5], ["Ir", 0.5738, 0.9262, 0.25], ["Ir", 0.25, 0.5738, 0.9262], ["Ir", 0.9262, 0.25, 0.5738], ["Ir", 0.4262, 0.0738, 0.75], ["Ir", 0.75, 0.4262, 0.0738], ["Ir", 0.0738, 0.75, 0.4262], ["Si", 0.25, 0.25, 0.25], ["Si", 0.75, 0.75, 0.75], ["Si", 0.1494, 0.3268, 0.9365], ["Si", 0.9365, 0.1494, 0.3268], ["Si", 0.3268, 0.9365, 0.1494], ["Si", 0.5635, 0.1732, 0.3506], ["Si", 0.1732, 0.3506, 0.5635], ["Si", 0.3506, 0.5635, 0.1732], ["Si", 0.8506, 0.6732, 0.0635], ["Si", 0.0635, 0.8506, 0.6732], ["Si", 0.6732, 0.0635, 0.8506], ["Si", 0.4365, 0.8268, 0.6494], ["Si", 0.8268, 0.6494, 0.4365], ["Si", 0.6494, 0.4365, 0.8268]]}, "notes_on_the_results": {"doubts": ["In r²SCAN, PBEsol, LAK, HSE06 and r²SCAN with spin–orbit coupling its Fermi surface is small, so a slight shift of its bands or slight doping could change these values greatly.", "The mean Hall coefficient's sign depends on the scattering: r²SCAN's for equal paths is the opposite of that for equal times, and so may be wrong."]}, "run_times": ["r²SCAN relaxation of the crystal, with a search for lower electronic states, in our DFT code (22 atoms): 326 s on 32 vCPUs (Intel Xeon).", "r²SCAN Fermi sheets at 295 K, with their orbits in a magnetic field, in our DFT code (22 atoms): 133 s on 16 vCPUs (AMD EPYC 9755).", "r²SCAN Fermi sheets at 0 K, with their orbits in a magnetic field, in our DFT code, 2 runs (22 atoms): 28 to 75 s each on 16 vCPUs (AMD EPYC, AMD EPYC 9R45).", "PBEsol Fermi sheets at 295 K, with their orbits in a magnetic field, in our DFT code (22 atoms): 64 s on 16 vCPUs (AMD EPYC).", "PBEsol Fermi sheets at 0 K, with their orbits in a magnetic field, in our DFT code (22 atoms): 52 s on 16 vCPUs (AMD EPYC 9755).", "LAK Fermi sheets at 295 K, with their orbits in a magnetic field, in our DFT code (22 atoms): 39 s on 16 vCPUs (AMD EPYC 9R45).", "LAK Fermi sheets at 0 K, with their orbits in a magnetic field, in our DFT code (22 atoms): 72 s on 16 vCPUs (AMD EPYC 9755).", "HSE06 Fermi sheets at 295 K, with their orbits in a magnetic field, in our DFT code (22 atoms): 270 s on 16 vCPUs (AMD EPYC 9755).", "HSE06 Fermi sheets at 0 K, with their orbits in a magnetic field, in our DFT code (22 atoms): 241 s on 16 vCPUs (AMD EPYC 9755).", "r²SCAN with spin–orbit coupling Fermi sheets at 295 K, with their orbits in a magnetic field, in our DFT code (22 atoms): 302 s on 16 vCPUs (AMD EPYC 9755).", "r²SCAN with spin–orbit coupling Fermi sheets at 0 K, with their orbits in a magnetic field, in our DFT code (22 atoms): 314 s on 16 vCPUs (Intel Xeon).", "r²SCAN Fermi sheets at 295 K, for the sum over their triangles, in our DFT code (22 atoms): 100 s on 16 vCPUs (AMD EPYC).", "PBEsol Fermi sheets at 295 K, for the sum over their triangles, in our DFT code (22 atoms): 75 s on 16 vCPUs (AMD EPYC).", "LAK Fermi sheets at 295 K, for the sum over their triangles, in our DFT code (22 atoms): 298 s on 16 vCPUs (Intel Xeon).", "HSE06 Fermi sheets at 295 K, for the sum over their triangles, in our DFT code (22 atoms): 874 s on 16 vCPUs (Intel Xeon).", "r²SCAN with spin–orbit coupling Fermi sheets at 295 K, for the sum over their triangles, in our DFT code (22 atoms): 816 s on 16 vCPUs (Intel Xeon)."]}